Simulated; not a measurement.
{"title": "HCl turning OH into H₂O, with H₂O as the proton's relay, on GaN(0001), with OH on three in four of the top Ga atoms and H₂O on the rest", "sort": "an anion's removal by an acid", "process": "chemical etching, by neutral molecules or atoms in a vacuum, with no ions, light or solvent", "equation": "*Ga + *OH + HCl(g) + H₂O(g) → *Ga–Cl + H₂O(g) + H₂O(g)", "notation": "A star marks an atom that is bound to the rest of the solid, a dot a dangling bond, and (g) one molecule or atom in the gas.", "surface": "GaN(0001), with OH on three in four of the top Ga atoms and H₂O on the rest.", "molecules": ["HCl, hydrogen chloride", "H₂O, water"], "series": [{"series": "A molecule parts over two of the surface's atoms (the proton's relay: H₂O; the surface: GaN(0001), with OH on three in four of the top Ga atoms and H₂O on the rest; the atoms to which its halves are drawn: Ga and OH)", "what_changes": "the etchant", "here": "HCl"}, {"series": "A molecule parts over two of the surface's atoms (the etchant: HCl; the surface: GaN(0001), with OH on three in four of the top Ga atoms and H₂O on the rest; the atoms to which its halves are drawn: Ga and OH)", "what_changes": "the proton's relay", "here": "H₂O"}, {"series": "A molecule parts over two of the surface's atoms (the etchant: HCl; the proton's relay: H₂O; the atoms to which its halves are drawn: a cation and OH)", "what_changes": "the surface and its site", "here": "GaN(0001), with OH on three in four of the top Ga atoms and H₂O on the rest; Ga and OH"}], "method": {"slab": "The slab was cut from the bulk crystal, with 4 bilayers, and H on three in four of the back's N atoms, which fills its bands. The lowest 2 bilayers and those H are held. The top's arrangement is the lowest in DFT of several that annealing with the learned potential PET-MAD-S proposed. For this record DFT relaxed all but the 57 held atoms of the slab's 132 (Ga₄₈N₄₈H₂₄O₁₂), in a periodic cell of 11.01 by 11.01 Å at 120° (1.05 nm²) that is 27.5 Å high.", "dft": "Plane-wave PAW DFT, with a cutoff of 540 eV (around which the plane waves fade out), a 2×2 mesh of k-points shifted from Γ by 0.5 and 0.5 of a step, Gaussian smearing of 0.01 eV and a dipole correction. Each gas is one molecule in a box, at the same cutoff. Structures were converged on r²SCAN+rVV10's own forces, to 0.03 eV/Å unless a doubt says otherwise, by our optimiser, in which a learned potential only chooses the next point. Each energy is then a single point with a search for lower electronic states, magnetic ones included. The values in HSE06-D3(BJ), rev-vdW-DF2, RPBE and ωB97M-V are such single points on r²SCAN+rVV10's structures, and not those methods' own minima or saddles. RPBE has no dispersion term, so can put a state that dispersion binds, as it does a large adsorbed molecule, far too high.", "search": "Paths were searched with the potential PET-MAD (PET-MAD-S 1.6, learned from r²SCAN without spin), with D3(BJ) added. From 6 choices of reacting atoms it relaxed 179 poses with the bonds half made, tried to climb from 35 of them to saddles, and drove the bonds from 16 other starts, and found 7 paths, repeats included. The choices were of these sorts: over two bonded atoms; over two atoms that aren't bonded. 5 of the lowest paths were then tried in DFT. The record gives one that runs downhill from the gas if there is one, and otherwise the lowest, preferring those without side reactions. Each saddle has a negative curvature in DFT, and was followed down on both sides. A lower path, or another reaction altogether, may exist. Any barrier between the gas and the path's start wasn't searched for in DFT. Beside those counts, a second search from 40 new starts, with another learned potential, offered DFT two further paths. The path that is given came from it. The lowest product was also sought by a second search, from new starts.", "zero_point_terms": "They are harmonic, from the vibrations of 16 atoms at and around the reacting bonds, with all the others held.", "warnings": "The optimiser's points go through the program's interface for dynamics, which can warn of a trajectory's energy whenever the search jumps to an unrelated structure. A real change of electronic state at a given structure shows against its single point, and is then listed as a doubt."}, "known_errors": ["This sort of step hasn't been checked against measurements. Where 17 saddles from the same search were set against experiments, mostly for small molecules on silicon and metals, r²SCAN+rVV10's energy from the gas was off by 0.38 eV on average (70% of their mean size), and too low in 16.", "In a random 44 steps with a whole barrier, a harder search from another seed moved that by a mean 0.04 eV (3%), and lowered no highest saddle by over 0.05 eV, but in two it found only a barrier 0.3 or 0.5 eV (5 or 48%) higher. Of eight with a partial or stray path, it lowered one by 1.05 eV (75% of those barriers' mean). Of 11 with no barrier, it gave a saddle in one. ", "Energies are electronic ones, extrapolated to no smearing, with no zero-point, thermal or entropy terms and no spin–orbit coupling. They hold for this slab and coverage, and the slab's size wasn't varied for this case."], "doubts": ["The slab is undoped, so the field of the crystal's spontaneous polarisation isn't screened by carriers.", "Some of these results are doubtful; see the notes after them."], "reacting_bonds": {"mechanism_searched": "The molecule's Cl goes to Ga. Its H goes to OH, which leaves as H₂O. The proton goes by way of H₂O, which takes it and gives up one of its own.", "site_and_mechanism": "over two atoms that aren't bonded", "bonds_to_form": ["Ga85–Cl133", "O135–H134", "O127–H136"], "bonds_to_break": ["Cl133–H134", "O135–H136"], "bonds_free_to_break_or_stay": ["O127–Ga94"]}, "outcome": "Two saddles were found on the path. The step's largest rise is from intermediate 2 to the products apart. Once what leaves is taken away, Cl133 moves by 3.1 Å and bonds to Ga94. No path with both motions was calculated, and one may rise higher.", "values": [{"quantity": "barrier", "definition": "The energy of saddle 2 less that of intermediate 2. It's the path's largest rise from a minimum to a later saddle.", "eV": {"r²SCAN+rVV10": 0.63, "HSE06-D3(BJ)": 0.63, "rev-vdW-DF2": 0.61, "RPBE": 0.56, "ωB97M-V": 0.54}, "agreement": "The slab's 4 methods with dispersion span 0.09 eV, or 14% of r²SCAN+rVV10's value.", "zero_point_term_to_add_eV": {"r²SCAN+rVV10": 0.0}}, {"quantity": "saddle's energy from the gas", "definition": "The energy of saddle 2 less that of the reactants apart. It's negative where the saddle lies below the gas's level.", "eV": {"r²SCAN+rVV10": -1.02, "HSE06-D3(BJ)": -0.98, "rev-vdW-DF2": -0.9, "RPBE": 0.01, "ωB97M-V": -0.78}, "agreement": "The slab's 4 methods with dispersion agree on the sign, and span 0.24 eV, or 24% of r²SCAN+rVV10's value.", "zero_point_term_to_add_eV": {"r²SCAN+rVV10": 0.25}}, {"quantity": "reverse barrier", "definition": "The energy of saddle 1 less that of intermediate 2. It's the largest such rise on the way back from the path's end.", "eV": {"r²SCAN+rVV10": 0.57, "HSE06-D3(BJ)": 0.6, "rev-vdW-DF2": 0.55, "RPBE": 0.34, "ωB97M-V": 0.47}, "agreement": "The slab's 4 methods with dispersion span 0.13 eV, or 23% of r²SCAN+rVV10's value.", "zero_point_term_to_add_eV": {"r²SCAN+rVV10": -0.14}}, {"quantity": "largest rise", "definition": "Each method's own largest rise from one state to a later one, between the reactants and the products, among the states that it calculated. In r²SCAN+rVV10 it's from intermediate 2 to the products apart.", "eV": {"r²SCAN+rVV10": 1.07, "HSE06-D3(BJ)": 0.92, "rev-vdW-DF2": 0.97, "RPBE": 0.85, "ωB97M-V": 0.71}, "agreement": "The slab's 4 methods with dispersion span 0.36 eV, or 34% of r²SCAN+rVV10's value.", "zero_point_term_to_add_eV": {"r²SCAN+rVV10": -0.19}}, {"quantity": "adsorption energy", "definition": "The energy of the adsorbed complex less that of the reactants apart. It's negative where the gas binds, before it reacts. Only places near the reacting sites were searched.", "eV": {"HSE06-D3(BJ)": -1.07, "rev-vdW-DF2": -1.02, "RPBE": -0.39, "ωB97M-V": -0.91}, "zero_point_term_to_add_eV": {"r²SCAN+rVV10": 0.17}}, {"quantity": "reaction energy", "definition": "The energy of the products apart less that of the reactants apart. It's negative where the step releases energy. The surface after was relaxed from this path's end, and may not be in its lowest form.", "eV": {"r²SCAN+rVV10": -0.58, "HSE06-D3(BJ)": -0.69, "rev-vdW-DF2": -0.53, "RPBE": -0.41, "ωB97M-V": -0.61}, "agreement": "The slab's 4 methods with dispersion agree on the sign, and span 0.16 eV, or 28% of r²SCAN+rVV10's value. RPBE, without dispersion, has the same sign as r²SCAN+rVV10.", "zero_point_term_to_add_eV": {"r²SCAN+rVV10": 0.06}}, {"quantity": "reaction energy to the lowest product found", "definition": "The same equation's energy, to the lowest product of a separate search over sites and conformers, which a learned potential proposed and DFT relaxed. No path to that product was calculated. This case's series take this value. Its route or site: over two bonded atoms. In it Ga85 is bonded to N84, N73, N76 and Cl133; Cl133 is bonded to Ga85.", "eV": {"r²SCAN+rVV10": -0.61, "HSE06-D3(BJ)": -0.72, "rev-vdW-DF2": -0.57, "RPBE": -0.45, "ωB97M-V": -0.63}, "agreement": "The slab's 4 methods with dispersion agree on the sign, and span 0.15 eV, or 25% of r²SCAN+rVV10's value. RPBE, without dispersion, has the same sign as r²SCAN+rVV10."}, {"quantity": "reaction energy before anything leaves", "definition": "The energy of the path's end less that of the reactants apart.", "eV": {"r²SCAN+rVV10": -1.08, "HSE06-D3(BJ)": -1.0, "rev-vdW-DF2": -0.86, "RPBE": 0.3, "ωB97M-V": -0.88}, "agreement": "The slab's 4 methods with dispersion agree on the sign, and span 0.22 eV, or 20% of r²SCAN+rVV10's value. RPBE, without dispersion, has the opposite sign to r²SCAN+rVV10.", "zero_point_term_to_add_eV": {"r²SCAN+rVV10": 0.29}}, {"quantity": "desorption energy of what leaves", "definition": "The energy of the products apart less that of the path's end. It includes the surface's relaxation afterwards, and no barrier to it was searched for.", "eV": {"r²SCAN+rVV10": 0.5, "HSE06-D3(BJ)": 0.31, "rev-vdW-DF2": 0.33, "RPBE": -0.7, "ωB97M-V": 0.26}, "agreement": "The slab's 4 methods with dispersion agree on the sign, and span 0.24 eV, or 48% of r²SCAN+rVV10's value. RPBE, without dispersion, has the opposite sign to r²SCAN+rVV10.", "zero_point_term_to_add_eV": {"r²SCAN+rVV10": -0.22}}], "rate_constants": {"about": "log₁₀ of rates in s⁻¹ over one saddle at one site, by harmonic transition-state theory. Each takes its method's energies, and r²SCAN+rVV10's quantum vibrations of the atoms that the zero-point terms cover, with those under 50 cm⁻¹ raised to that. The spread is that of the methods with dispersion. It isn't the whole error, since tunnelling, other paths, anharmonic motion and the other atoms' entropy are left out. None is given where a barrier is too low for the theory, or from a molecule that the method binds by under 3kT. They haven't been checked against measurements, and aren't rates of growth or etching.", "tables": [{"of": "From intermediate 2 over saddle 2. The products lie above this saddle, so the whole step can be far slower.", "rates": [{"celsius": 25, "log10_per_second": {"r²SCAN+rVV10": 2.2, "HSE06-D3(BJ)": 2.2, "rev-vdW-DF2": 2.6, "RPBE": 3.3, "ωB97M-V": 3.6}, "spread_in_decades": 1.4}, {"celsius": 250, "log10_per_second": {"r²SCAN+rVV10": 6.9, "HSE06-D3(BJ)": 6.9, "rev-vdW-DF2": 7.2, "RPBE": 7.6, "ωB97M-V": 7.8}, "spread_in_decades": 0.9}, {"celsius": 600, "log10_per_second": {"r²SCAN+rVV10": 9.5, "HSE06-D3(BJ)": 9.5, "rev-vdW-DF2": 9.6, "RPBE": 9.9, "ωB97M-V": 10.0}, "spread_in_decades": 0.5}]}, {"of": "Backwards from intermediate 2 over saddle 1. The molecule can desorb instead, so this doesn't rank gases by how readily they react.", "rates": [{"celsius": 25, "log10_per_second": {"r²SCAN+rVV10": 6.3, "HSE06-D3(BJ)": 5.6, "rev-vdW-DF2": 6.5, "RPBE": null, "ωB97M-V": 7.8}, "spread_in_decades": 2.2}, {"celsius": 250, "log10_per_second": {"r²SCAN+rVV10": 9.7, "HSE06-D3(BJ)": 9.3, "rev-vdW-DF2": 9.8, "RPBE": null, "ωB97M-V": 10.5}, "spread_in_decades": 1.2}, {"celsius": 600, "log10_per_second": {"r²SCAN+rVV10": 11.6, "HSE06-D3(BJ)": 11.4, "rev-vdW-DF2": 11.7, "RPBE": null, "ωB97M-V": 12.1}, "spread_in_decades": 0.7}]}]}, "notes": ["Where two minima follow each other on the path, the saddle between them wasn't located. They can differ in conformation or in bonding."], "states": {"about": "All of these are r²SCAN+rVV10's, unless a key names another method. An atom's number is its place in the cell, and a bonded neighbour is any atom within about 1.3 times the sum of the covalent radii, which at a saddle can be a mere contact. Energies count from the surface before the step, with any arriving gas far away. An imaginary wavenumber is from DFT's curvature along a direction that the optimiser's model gave, so its size is a lower limit. Stiff vibrations are the harmonic ones above 1300 cm⁻¹, of the atoms around the reacting bonds alone. A slab's gap and edges are those of the whole thin slab at its k-points, surface states and underside included, so they aren't the material's own. Those points omit Γ, so they can overstate even the slab's gap, and serve only to compare states. Where a molecule has no bound empty level, its LUMO is a state of its box. The dipole is the whole cell's, and is positive where its positive end is on top.", "in_order": [{"state": "the surface before the step", "is": "a minimum", "lengths_Å": {"O127–Ga94": 1.84}, "stiff_vibrations_per_cm": [3795, 3813], "bonded_neighbours_Å": {"Ga85": "O106 1.84, N84 1.94, N73 1.95, N76 1.96", "Ga94": "O127 1.84, N84 1.94, N81 1.95, N82 1.95", "O127": "H128 0.96, Ga94 1.84"}, "bader_charges_e": {"Ga85": 1.74, "Ga94": 1.74, "O127": -1.26}, "gap_eV": {"r²SCAN+rVV10": 3.03, "HSE06-D3(BJ)": 3.76}, "band_edges_from_the_vacuum_eV": {"r²SCAN+rVV10": {"highest_filled": -6.6, "lowest_empty": -3.56}, "HSE06-D3(BJ)": {"highest_filled": -7.2, "lowest_empty": -3.44}}, "dipole_e_Å": -1.27}, {"state": "the first arriving gas", "is": "a molecule of HCl", "lengths_Å": {"Cl133–H134": 1.28}, "stiff_vibrations_per_cm": [2974], "bonded_neighbours_Å": {"Cl133": "H134 1.28", "H134": "Cl133 1.28"}, "bader_charges_e": {"Cl133": -0.29, "H134": 0.29}, "homo_lumo_gap_eV": {"r²SCAN+rVV10": 7.77, "HSE06-D3(BJ)": 8.29}}, {"state": "the second arriving gas", "is": "a molecule of H₂O", "lengths_Å": {"O135–H136": 0.96}, "stiff_vibrations_per_cm": [1642, 3811, 3913], "bonded_neighbours_Å": {"O135": "H136 0.96, H137 0.96", "H136": "O135 0.96"}, "bader_charges_e": {"H136": 0.57}, "homo_lumo_gap_eV": {"r²SCAN+rVV10": 7.22, "HSE06-D3(BJ)": 7.97}}, {"state": "the adsorbed complex", "is": "a minimum off the path, the lowest that was found with the gas whole, which may lie at another site", "lengths_Å": {"O135–H134": 1.65, "Cl133–H134": 1.33, "O135–H136": 1.04, "H136–O131": 1.45, "O135–H114": 1.57}, "stiff_vibrations_per_cm": [1618, 2186, 2464, 3735, 3775, 3817], "bonded_neighbours_Å": {"H114": "O113 1.01", "O131": "H132 0.98, Ga96 1.84", "Cl133": "H134 1.33", "H134": "Cl133 1.33", "O135": "H137 0.96, H136 1.04", "H136": "O135 1.04"}, "bader_charges_e": {"H114": 0.66, "O131": -1.28, "Cl133": -0.46, "H134": 0.42, "O135": -1.21, "H136": 0.66, "sum over the atoms from the gas": -0.01}, "gap_eV": {"r²SCAN+rVV10": 3.04, "HSE06-D3(BJ)": 3.76}, "dipole_e_Å": -1.45}, {"state": "the path's start", "is": "a minimum", "energy_eV": -1.09, "lengths_Å": {"Ga85–Cl133": 5.29, "O135–H134": 1.49, "O127–H136": 1.54, "Cl133–H134": 1.38, "O135–H136": 1.02, "O127–Ga94": 1.85}}, {"state": "saddle 1", "is": "a saddle", "energy_eV": -1.09, "lengths_Å": {"Ga85–Cl133": 5.07, "O135–H134": 1.29, "O127–H136": 1.42, "Cl133–H134": 1.48, "O135–H136": 1.06, "O127–Ga94": 1.86}, "angles_deg": {"H134–Cl133–Ga85": 53, "Cl133–H134–O135": 175, "H136–O135–H134": 121, "O135–H136–O127": 169, "Ga94–O127–H136": 133}, "imaginary_wavenumber_per_cm": 133, "stiff_vibrations_per_cm": [1684, 2198, 3652, 3751, 3829], "bonded_neighbours_Å": {"Ga85": "O106 1.82, N84 1.95, N73 1.95, N76 1.96", "Ga94": "O127 1.86, N84 1.94, N82 1.94, N81 1.94", "O127": "H128 0.97, Ga94 1.86", "Cl133": "H134 1.48", "H134": "Cl133 1.48", "O135": "H137 0.96, H136 1.06", "H136": "O135 1.06"}, "bader_charges_e": {"Ga85": 1.75, "Ga94": 1.75, "O127": -1.27, "Cl133": -0.62, "H134": 0.53, "O135": -1.21, "H136": 0.67}, "gap_eV": {"r²SCAN+rVV10": 3.04, "HSE06-D3(BJ)": 3.77}, "dipole_e_Å": -1.36}, {"state": "intermediate 1", "is": "a minimum", "energy_eV": -1.47, "lengths_Å": {"Ga85–Cl133": 4.5, "O135–H134": 0.99, "O127–H136": 1.03, "Cl133–H134": 2.08, "O135–H136": 1.48, "O127–Ga94": 1.91}}, {"state": "intermediate 2", "is": "a minimum", "energy_eV": -1.65, "lengths_Å": {"Ga85–Cl133": 5.18, "O135–H134": 1.11, "O127–H136": 1.66, "Cl133–H134": 3.36, "O135–H136": 1.01, "O127–Ga94": 1.84}, "stiff_vibrations_per_cm": [1333, 1570, 1639, 1776, 2991, 3175, 3215, 3664], "bonded_neighbours_Å": {"Ga85": "O106 1.87, N84 1.94, N73 1.94, N76 1.95", "Ga94": "O127 1.84, N84 1.94, N82 1.95, N81 1.95", "O127": "H128 0.97, Ga94 1.84", "Cl133": "none", "H134": "O135 1.11", "O135": "H137 1.00, H136 1.01, H134 1.11", "H136": "O135 1.01"}, "bader_charges_e": {"Ga85": 1.74, "Ga94": 1.75, "O127": -1.27, "Cl133": -0.74, "H134": 0.65, "O135": -1.23, "H136": 0.66}, "gap_eV": {"r²SCAN+rVV10": 3.04, "HSE06-D3(BJ)": 3.76}, "dipole_e_Å": -1.79}, {"state": "saddle 2", "is": "a saddle", "energy_eV": -1.02, "lengths_Å": {"Ga85–Cl133": 3.99, "O135–H134": 1.0, "O127–H136": 1.04, "Cl133–H134": 1.97, "O135–H136": 1.46, "O127–Ga94": 1.91}, "angles_deg": {"H134–Cl133–Ga85": 77, "Cl133–H134–O135": 172, "H136–O135–H134": 109, "O135–H136–O127": 177, "Ga94–O127–H136": 134}, "imaginary_wavenumber_per_cm": 39, "stiff_vibrations_per_cm": [1638, 1693, 2401, 2990, 3106, 3512, 3841], "bonded_neighbours_Å": {"Ga85": "O106 1.86, N76 1.95, N84 1.95, N73 1.96", "Ga94": "O127 1.91, N84 1.91, N82 1.92, N81 1.93", "O127": "H128 1.00, H136 1.04, Ga94 1.91", "Cl133": "none", "H134": "O135 1.00", "O135": "H137 0.96, H134 1.00", "H136": "O127 1.04"}, "bader_charges_e": {"Ga85": 1.73, "Ga94": 1.75, "O127": -1.32, "Cl133": -0.76, "H134": 0.62, "O135": -1.2, "H136": 0.68}, "gap_eV": {"r²SCAN+rVV10": 2.88, "HSE06-D3(BJ)": 3.59}, "dipole_e_Å": -1.44, "other_bonds_since_the_reactants": "Ga88–O106 formed"}, {"state": "the path's end", "is": "a minimum", "energy_eV": -1.08, "lengths_Å": {"Ga85–Cl133": 2.69, "O135–H134": 0.98, "O127–H136": 1.01, "Cl133–H134": 2.17, "O135–H136": 1.59, "O127–Ga94": 1.92}, "stiff_vibrations_per_cm": [1637, 1695, 2656, 2933, 3455, 3500, 3833], "bonded_neighbours_Å": {"Ga85": "O106 1.94, N84 1.97, N76 1.97, N73 2.01, Cl133 2.69", "Ga94": "N84 1.90, N82 1.92, N81 1.93, O127 1.92", "O127": "H136 1.01, H128 1.02, Ga94 1.92", "Cl133": "Ga85 2.69", "H134": "O135 0.98", "O135": "H137 0.96, H134 0.98", "H136": "O127 1.01"}, "bader_charges_e": {"Ga85": 1.74, "Ga94": 1.75, "O127": -1.31, "Cl133": -0.73, "H134": 0.61, "O135": -1.18, "H136": 0.67}, "gap_eV": {"r²SCAN+rVV10": 3.03, "HSE06-D3(BJ)": 3.76}, "dipole_e_Å": -1.04, "other_bonds_since_the_reactants": "Ga88–O106 formed"}, {"state": "the surface after the step", "is": "a minimum", "lengths_Å": {"Ga85–Cl133": 3.82}, "stiff_vibrations_per_cm": [3797], "bonded_neighbours_Å": {"Ga85": "O106 1.84, N73 1.94, N84 1.95, N76 1.96", "Ga94": "N84 1.94, N82 1.94, N81 1.94, Cl133 2.21", "Cl133": "Ga94 2.21"}, "bader_charges_e": {"Ga85": 1.74, "Ga94": 1.66, "Cl133": -0.64}, "gap_eV": {"r²SCAN+rVV10": 3.03, "HSE06-D3(BJ)": 3.76}, "band_edges_from_the_vacuum_eV": {"r²SCAN+rVV10": {"highest_filled": -6.74, "lowest_empty": -3.71}, "HSE06-D3(BJ)": {"highest_filled": -7.35, "lowest_empty": -3.59}}, "dipole_e_Å": -1.35, "other_bonds_since_the_reactants": "Ga94–Cl133 formed"}, {"state": "the first leaving gas", "is": "a molecule of H₂O", "lengths_Å": {"O127–H136": 0.96}, "stiff_vibrations_per_cm": [1642, 3811, 3912], "bonded_neighbours_Å": {"O127": "H128 0.96, H136 0.96", "H136": "O127 0.96"}, "bader_charges_e": {"H136": 0.57}, "homo_lumo_gap_eV": {"r²SCAN+rVV10": 7.22, "HSE06-D3(BJ)": 7.97}}, {"state": "the second leaving gas", "is": "a molecule of H₂O", "lengths_Å": {"O135–H134": 0.96}, "stiff_vibrations_per_cm": [1642, 3810, 3912], "bonded_neighbours_Å": {"H134": "O135 0.96", "O135": "H137 0.96, H134 0.96"}, "bader_charges_e": {"H134": 0.57, "O135": -1.14}, "homo_lumo_gap_eV": {"r²SCAN+rVV10": 7.22, "HSE06-D3(BJ)": 7.97}}]}, "structures": {"about": "Positions in Å of the reacting groups and the atoms that hold them, with the vacuum along +z. The minima and saddles are r²SCAN+rVV10's. The slab is periodic in its plane, so two bonded atoms may be printed a cell apart.", "the path's start": "N73 -1.85 6.36 14.76; N76 0.93 4.75 14.73; N81 -4.59 1.55 14.76; N82 -4.59 4.74 14.72; N84 -1.84 3.21 14.77; Ga85 -0.90 4.79 15.43; Ga94 -3.68 3.15 15.39; O106 -0.53 5.13 17.18; O127 -3.74 3.02 17.23; H128 -4.54 2.57 17.52; Cl133 -2.75 7.01 19.86; H134 -2.69 5.68 19.49; O135 -2.49 4.27 19.07; H136 -3.10 3.85 18.36; H137 -2.46 3.68 19.82", "saddle 1": "N73 -1.85 6.36 14.77; N76 0.93 4.75 14.73; N81 -4.59 1.55 14.76; N82 -4.59 4.74 14.71; N84 -1.85 3.21 14.78; Ga85 -0.90 4.79 15.43; Ga94 -3.69 3.16 15.38; O106 -0.52 5.11 17.18; O127 -3.79 3.03 17.23; H128 -4.61 2.58 17.50; Cl133 -2.60 6.85 19.73; H134 -2.64 5.42 19.36; O135 -2.55 4.17 19.04; H136 -3.17 3.76 18.29; H137 -2.62 3.63 19.83", "saddle 2": "N73 -1.81 6.33 14.87; N76 0.97 4.78 14.64; N81 -4.59 1.55 14.71; N82 -4.59 4.75 14.72; N84 -1.86 3.18 14.73; Ga85 -0.83 4.70 15.38; Ga94 -3.69 3.15 15.30; O106 0.02 4.03 16.88; O127 -4.01 2.98 17.17; H128 -4.84 2.45 17.37; Cl133 -1.74 6.24 18.95; H134 -2.24 4.35 19.15; O135 -2.62 3.43 19.19; H136 -3.45 3.19 18.02; H137 -3.09 3.39 20.03", "the path's end": "N73 -1.82 6.32 14.85; N76 0.96 4.80 14.66; N81 -4.58 1.56 14.71; N82 -4.59 4.74 14.73; N84 -1.85 3.19 14.77; Ga85 -0.82 4.70 15.50; Ga94 -3.68 3.15 15.30; O106 0.28 3.72 16.76; O127 -4.07 3.01 17.18; H128 -4.85 2.38 17.34; Cl133 -1.53 5.50 17.97; H134 -2.07 3.75 19.13; O135 -2.67 3.01 19.36; H136 -3.46 3.00 17.99; H137 -3.23 3.36 20.06"}, "notes_on_the_results": {"doubts": ["One of the potential's lowest adsorbed complexes reacted as DFT relaxed it, by this step or another, so there may be a way with no barrier.", "At saddle 2 none of the step's own bonds is clearly forming or breaking: each is either well beyond a bond's length or little changed by the unstable mode, in which Cl133 moves most. So it's either a very loose saddle or that of another motion on the way, such as a group's turning. Values that rest on it are this path's, and a better path may lie lower."]}, "run_times": ["search for the step's paths with the learned potential PET-MAD and D3(BJ) (137 atoms): 6,392 s on 16 vCPUs (AMD EPYC).", "starts for a second search with the learned potential PET-MAD and D3(BJ) (137 atoms): 659 s on 8 vCPUs (AMD EPYC).", "searches for saddles and their ends with a learned potential, and not DFT (137 atoms): 71 s on one shared H100.", "single points on a second search's paths with the learned potential PET-MAD and D3(BJ) (137 atoms): 284 s on 4 vCPUs (AMD EPYC).", "r²SCAN+rVV10 relaxation, with the learned potential PET-MAD choosing the steps, 13 runs (131 to 137 atoms): 64 to 722 s each on 16 vCPUs (AMD EPYC, Intel Xeon).", "r²SCAN+rVV10 single point, with a search for lower electronic states, 19 runs (131 to 137 atoms): 104 to 346 s each on 16 vCPUs (AMD EPYC, Intel Xeon).", "r²SCAN+rVV10 relaxation of a molecule in the DFT code, with the learned potential PET-MAD choosing the steps, 4 runs (2 to 3 atoms): 9 to 32 s each on 8 vCPUs (AMD EPYC, Intel Xeon).", "r²SCAN+rVV10 single point of a molecule in the DFT code, with a search for lower electronic states, 4 runs (2 to 3 atoms): 13 to 15 s each on 8 vCPUs (AMD EPYC).", "r²SCAN+rVV10 search for saddles and their ends in the DFT code, with the learned potential PET-MAD choosing the steps (137 atoms): 4,010 s on 16 vCPUs (Intel Xeon).", "search for the lowest product with the learned potential PET-MAD and D3(BJ), 2 runs (134 to 137 atoms): 719 to 764 s each on 16 vCPUs (AMD EPYC).", "first guesses at the step's saddles with the learned potential PET-MAD and D3(BJ) (134 atoms): 630 s on 16 vCPUs (AMD EPYC).", "relaxations with a learned potential, and not DFT (131 atoms): 34 s on one shared H100.", "checks of the proposed structures with the learned potential PET-MAD and D3(BJ) (134 atoms): 38 s on 8 vCPUs (AMD EPYC).", "relaxations with the learned potential PET-MAD and D3(BJ) (131 atoms): 49 s on 8 vCPUs (AMD EPYC).", "rev-vdW-DF2 single point, with a search for lower electronic states, 2 runs (131 to 132 atoms): 72 to 96 s each on 16 vCPUs (AMD EPYC).", "RPBE single point, with a search for lower electronic states, 2 runs (131 to 132 atoms): 90 to 117 s each on 16 vCPUs (AMD EPYC).", "HSE06-D3(BJ) single point, with a search for lower electronic states (131 atoms): 1,190 s on 16 vCPUs (Intel Xeon).", "ωB97M-V single point, with a search for lower electronic states (131 atoms): 5,788 s on 16 vCPUs (Intel Xeon).", "rev-vdW-DF2 single point of a molecule in the DFT code, with a search for lower electronic states, 4 runs (2 to 3 atoms): 9 to 12 s each on 8 vCPUs (AMD EPYC).", "RPBE single point of a molecule in the DFT code, with a search for lower electronic states, 4 runs (2 to 3 atoms): 6 to 14 s each on 8 vCPUs (AMD EPYC, Intel Xeon).", "HSE06-D3(BJ) single point of a molecule in the DFT code, with a search for lower electronic states, 4 runs (2 to 3 atoms): 11 to 24 s each on 8 vCPUs (AMD EPYC, Intel Xeon).", "ωB97M-V single point of a molecule in the DFT code, with a search for lower electronic states, 4 runs (2 to 3 atoms): 30 to 33 s each on 8 vCPUs (AMD EPYC).", "HSE06-D3(BJ) single point, with a search for lower electronic states (132 atoms): 27 s on one H100.", "ωB97M-V single point, with a search for lower electronic states (132 atoms): 61 s on one H200.", "rev-vdW-DF2 single points on 6 structures in the DFT code, with a search for lower electronic states (137 atoms): 1,929 s on 16 vCPUs (Intel Xeon).", "RPBE single points on 6 structures in the DFT code, with a search for lower electronic states (137 atoms): 1,051 s on 16 vCPUs (AMD EPYC 9755).", "HSE06-D3(BJ) single points on 6 structures in the DFT code, with a search for lower electronic states (137 atoms): 5,445 s on 16 vCPUs (AMD EPYC).", "ωB97M-V single points on 6 structures in the DFT code, with a search for lower electronic states (137 atoms): 25,980 s on 16 vCPUs (Intel Xeon).", "r²SCAN+rVV10 force constants by finite differences in the DFT code, 7 runs (131 to 137 atoms): 1,172 to 2,641 s each on 16 vCPUs (AMD EPYC, Intel Xeon).", "r²SCAN+rVV10 force constants by finite differences in the DFT code, 4 runs (2 to 3 atoms): 27 to 79 s each on 8 vCPUs (AMD EPYC, Intel Xeon)."]}